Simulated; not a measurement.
{"formula": "SrNi5In", "space_group": "R-3m", "property": "orbital make-up of the electronic states", "method": {"name": "r²SCAN, with Löwdin's projections of the states", "program": "our DFT code", "known_error": "In our tests on 61 crystals, our DFT code and VASP agreed within 0.05 eV on a centre and 1 point on a share nine times in ten, but another choice of orbitals often changes a share by 10 to 60% of itself, and typically moves a centre by 0.1 eV, or by 0.3 for an early metal's d and 0.7 for a metal's p."}, "notes": ["Our DFT code projects the states on free atoms' orbitals, made orthogonal by Löwdin's method, and our own script averages over energy, so counts and shares are approximate.", "A shell's centre is the mean energy of the middle 80% of its filled states, over all its element's atoms, and its marks are the means around their 10% and 90% points. Its count includes its share of the bonds, so a formally empty shell has one too.", "Energies are from the Fermi level, and states are counted down to −12 eV, or −17 for In 5s and In 5p. A shell may have gaps between its marks, so its centre is a mean and needn't be a level. Weight in a distant band can pull a mark far out, and the centre too.", "Densities of states are of both spins, and are converged to about 5%, except beside narrow peaks and in dips. Those at the Fermi level are averaged over about 0.1 eV, so beside a steep edge they take in its tail.", "The rest of the states lies in shells that aren't named, such as most elements' outer s, or in no orbital, as between the atoms. Most metals' empty p shells aren't projected on, so their neighbours' counts and shares take in part of that weight.", "The empty d shell of Sr is projected on for the shares, and not for the counts.", "The d shell of Sr is wide enough to take in part of the neighbours' states, so its weight at the Fermi level can be too high.", "These states are calculated without spin–orbit coupling, which would split In 5p.", "The remaining notes are on the crystal's structure and ground state.", "r²SCAN can give a metal moments that are too large, or that the real one lacks, and can choose the wrong order."], "caution": "The crystal's structure or ground state is in some doubt; see the notes after the results.", "structure": {"cell": {"a": 4.926, "c": 29.732}, "sites": [["Sr", "3a", 0, 0, 0], ["Sr", "3b", 0, 0, 0.5], ["Ni", "6c", 0, 0, 0.1657], ["Ni", "6c", 0, 0, 0.2989], ["Ni", "18h", 0.1662, 0.8338, 0.9004], ["In", "6c", 0, 0, 0.3894]], "relaxed_in": "r²SCAN", "starting_structure": "a calculated one, made by putting other elements into a structure from the Materials Project or the Crystallography Open Database and relaxing it with the learned potential PET-OMat"}, "values": {"filled_shells": {"Ni 3d": {"electrons_per_atom": 8.9, "centre_eV": -1.75, "lower_mark_eV": -3.3, "upper_mark_eV": -0.6}, "In 5s": {"electrons_per_atom": 1.4, "centre_eV": -6.09, "lower_mark_eV": -7.7, "upper_mark_eV": -2.1}, "In 5p": {"electrons_per_atom": 2.5, "centre_eV": -3.04, "lower_mark_eV": -5.4, "upper_mark_eV": -1.1}}, "states_at_the_fermi_level_per_eV_per_atom": 0.57, "mean_states_per_eV_per_atom_in_ranges_from_the_fermi_level": {"−1.5 to 0 eV": 2.07, "−0.3 to 0 eV": 0.81, "0 to 0.3 eV": 0.65, "0 to 1.5 eV": 0.54}, "shares_at_the_fermi_level_percent": {"Ni 3d": 78, "In 5p": 6, "Sr 4d": 5, "In 5s": 1, "the rest": 10}, "states_at_the_fermi_level_per_eV_per_atom_of_its_element": {"Sr 4d": 0.18, "Ni 3d": 0.62, "In 5s": 0.056, "In 5p": 0.26}}, "ground_state": {"method": "r²SCAN", "program": "our DFT code", "energy_above_hull_meV_per_atom": 92, "magnetic_order": "antiferromagnetic", "kind_of_order_is_decided_in_this_method": false}, "notes_on_the_results": {"notes": ["Within 1.5 eV of the Fermi level the density of states, per eV and atom and averaged over about 0.1 eV, is highest (3.00) at −0.95 eV. Within 1.5 eV of the Fermi level it is lowest (0.30) at +1.10 eV.", "The remaining notes are on the crystal's structure and ground state.", "The magnetic order is undecided, since the lowest states are too close to rank with confidence."]}, "run_times": {"this_property": ["Our DFT code, r²SCAN single point with density of states, 2 runs (28 atoms, 8×8×8 k-mesh, 16×16×16 k-mesh for the density of states, spin-polarised): 6.6 to 7.5 min each on 16 vCPUs (AMD EPYC).", "Of these, the runs added for the analysis of the shells (methods run: r²SCAN) used 2.0 vCPU-hours.", "Of these, the runs added for the analysis of the Fermi level (methods run: r²SCAN) used 1.8 vCPU-hours.", "A calculation may also rest on runs that weren't added for it."]}}